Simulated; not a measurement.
{"formula": "BaSr(CN2)Br2", "space_group": "Cm", "property": "band gap", "method": {"name": "HSE06, without phonons or spin–orbit coupling, but for the values that name the coupling", "program": "dft"}, "notes": ["Coordinates of k are in the reciprocal axes of the conventional cell."], "values": {"band_gap_eV": 5.04, "gap_type": "indirect", "valence_top_at": "zone-boundary point k = (1, 0, −0.5)", "conduction_bottom_at": "Γ", "least_direct_gap_eV": 5.38, "least_direct_gap_at": "Γ", "band_gap_with_spin_orbit_eV": 5.04}, "structure": {"cell": {"a": 10.132, "b": 4.509, "c": 7.705, "beta": 96.75}, "sites": [["Ba", "2a", 0, 0, 0], ["Sr", "2a", 0.358, 0, 0.5714], ["C", "2a", 0.675, 0, 0.773], ["N", "2a", 0.5624, 0, 0.8185], ["N", "2a", 0.7875, 0, 0.7274], ["Br", "2a", 0.0473, 0, 0.4477], ["Br", "2a", 0.3108, 0, 0.1495]], "relaxed_in": "r²SCAN", "starting_structure": "a calculated one from the Open Quantum Materials Database"}, "ground_state": {"method": "r²SCAN", "program": "dft", "energy_above_hull_meV_per_atom": 16, "band_gap_eV": 4.39, "magnetic_order": "none"}, "notes_on_the_results": {"notes": ["Spin–orbit coupling doesn't change the gap in r²SCAN on this structure, and so is taken not to change HSE06's."], "on_the_method": {"known_error": "In our tests on ten ionic halides to which it gave 4 to 6 eV, HSE06 was 1.1 to 2.6 eV narrower than the measured band gap."}}, "run_times": {"this_property": ["HSE06 single point with band energies (7 atoms, 30 k-points, bands at 7 k-points): 12 s on 16 vCPUs (Intel Xeon).", "r²SCAN+SOC single point with band energies (7 atoms, 60 k-points, with a search for the band edges over many further k-points): 14 s on 16 vCPUs (AMD EPYC).", "Together these used 6.9 vCPU-minutes.", "Of these, the runs added for a study of the band edges with spin–orbit coupling (methods run: r²SCAN+SOC) used 3.7 vCPU-minutes.", "A calculation may also rest on runs that weren't added for it."]}}